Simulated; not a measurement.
{"formula": "ZrPt9Zn2", "space_group": "P4/mmm", "property": "relaxed structure and formation energy", "method": {"name": "r²SCAN", "program": "our DFT code", "known_error": "On alloys and other crystals with few anions or none in our tests, it missed measured formation enthalpies by 0.05 eV per atom and volumes by 1.5% on average. Its competing phases and elements may have used any of our builds. Put on one zero, their energies agreed within 0.13 meV per atom in nine of ten, but about one magnetic run in fifty ended in another state."}, "notes": ["A learned potential took the relaxation's first steps, and DFT finished it. No distortion of lower symmetry was looked for, except any that an order of spins or orbitals brings, so the crystal may be unstable against one.", "The values with spin–orbit coupling rest on a further run, with no atom moved. All the others leave it out. In our tests on six compounds, our DFT code and VASP differed by 0.01 eV per atom on average in the coupling's effect on the formation energy.", "The hull is built from a list of measured and predicted phases of these elements, in the same method. Most of those were relaxed by a learned potential and then loosely by DFT, which in a few left the potential's cell as it was.", "In our tests the cohesive energies of 22 transition metals missed by 0.4 eV per atom on average, and a compound carries its elements' errors in proportion.", "The states at the Fermi level are averaged over about 0.1 eV.", "A label such as Pt1 counts that element's sites, in the structure's order.", "The formation energy is relative to ω-Zr (lower in r²SCAN than its usual form), fcc Pt and hcp Zn.", "Our list of phases has no other structure of this formula, so none was compared."], "structure": {"cell": {"a": 3.951, "c": 11.729}, "sites": [["Zr", "1a", 0, 0, 0], ["Pt", "1c", 0.5, 0.5, 0], ["Pt", "2e", 0, 0.5, 0.5], ["Pt", "2h", 0.5, 0.5, 0.3362], ["Pt", "4i", 0, 0.5, 0.1723], ["Zn", "2g", 0, 0, 0.3411]], "relaxed_in": "r²SCAN", "before_relaxation": {"source": "a calculated one from the Alexandria database", "space_group": "P4/mmm", "cell": {"a": 3.986, "c": 11.835}, "sites": [["Zr", "1a", 0, 0, 0], ["Pt", "1c", 0.5, 0.5, 0], ["Pt", "2e", 0, 0.5, 0.5], ["Pt", "2h", 0.5, 0.5, 0.3356], ["Pt", "4i", 0, 0.5, 0.1719], ["Zn", "2g", 0, 0, 0.3406]]}}, "values": {"formation_energy_eV_per_atom": -0.636, "energy_above_hull_meV_per_atom": 6, "cohesive_energy_eV_per_atom": 5.62, "band_gap_eV": 0.0, "states_at_fermi_level_per_eV_per_atom": 0.7, "unenhanced_sommerfeld_coefficient_mJ_per_K2_per_mol_of_atoms": 1.65, "density_g_per_cm3": 17.93, "volume_Å3_per_atom": 15.26, "magnetic_order": "none", "formation_energy_with_spin_orbit_eV_per_atom": -0.607, "band_gap_with_spin_orbit_eV": 0.0, "states_at_fermi_level_with_spin_orbit_per_eV_per_atom": 0.73, "dimensions_of_bonding": 3, "is_polar": false, "nearest_neighbours_Å": {"Pt–Zn": 2.72, "Pt–Pt": 2.76, "Zr–Pt": 2.79}, "neighbours": {"Zr": "12 Pt (4 at 2.79 and 8 at 2.83 Å) [cuboctahedron]", "Pt1": "4 Zr at 2.79 Å and 8 Pt at 2.83 Å [cuboctahedron]", "Pt2": "4 Zn at 2.72 Å and 8 Pt (4 at 2.76 and 4 at 2.79 Å) [cuboctahedron]", "Pt3": "8 Pt at 2.76 Å and 4 Zn at 2.79 Å [cuboctahedron]", "Pt4": "8 Pt (2 at 2.76, 4 at 2.79 and 2 at 2.83 Å), 2 Zn at 2.80 Å and 2 Zr at 2.83 Å [cuboctahedron]", "Zn": "12 Pt (4 at 2.72, 4 at 2.79 and 4 at 2.80 Å) [cuboctahedron]"}, "shortest_distances_of_other_pairs_Å": {"Zn–Zn": 3.73, "Zr–Zr": 3.95}, "lowest_mixture_of_other_formulas": [{"formula": "ZrPt6Zn", "space_group": "P4/mmm", "share_of_atoms": 0.667, "formation_energy_eV_per_atom": -0.781, "structure_is_from": "Alexandria"}, {"formula": "Pt3Zn", "space_group": "Pm-3m", "share_of_atoms": 0.333, "formation_energy_eV_per_atom": -0.364, "structure_is_from": "the Materials Project"}], "energy_above_that_mixture_meV_per_atom": 6}, "notes_on_the_results": {"notes": ["The relaxed crystal is itself among the listed phases, one from Alexandria.", "No lower state came from starting with parallel or opposed spins."]}, "run_times": {"relaxation_and_ground_state": ["The learned potential PET-MAD, first guess at the structure, which DFT may not use (12 atoms): 12 s on 4 vCPUs (AMD EPYC).", "Our DFT code, r²SCAN single point, 10 runs (12 atoms): from 11 s (243 k-points, light settings) to 30 s (243 k-points, spin-polarised, light settings) on 4 vCPUs (AMD EPYC), summing to 3.5 min.", "Our DFT code, r²SCAN single point, 2 runs (12 atoms, 243 k-points, spin-polarised, light settings): 16 to 18 s each on 16 vCPUs (AMD EPYC).", "Our DFT code, r²SCAN relaxation (12 atoms, 196 k-points, 4 steps): 8 s on 16 vCPUs (AMD EPYC).", "Our DFT code, r²SCAN single point with band energies (12 atoms, 256 k-points, bands at 126 k-points): 14 s on 16 vCPUs (AMD EPYC).", "Our DFT code, r²SCAN single point with density of states (12 atoms, 128 k-points, 1,024-point k-mesh for the density of states): 12 s on 16 vCPUs (AMD EPYC).", "Our DFT code, r²SCAN+SOC single point with density of states (12 atoms, 128 k-points, 1,024-point k-mesh for the density of states): 31 s on 16 vCPUs (AMD EPYC).", "Together these used 41 vCPU-minutes."]}}